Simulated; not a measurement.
{"formula": "BaTiN2", "space_group": "P4/nmm", "property": "infrared spectrum", "method": {"name": "r²SCAN, from the harmonic vibrations at Γ and the Born charges", "program": "dft", "known_error": "In our tests of r²SCAN on 200 measured infrared and Raman lines of 41 crystals, half of the frequencies were within 1.6% and nine in ten within 7%, soft ones worst, but no intensity was compared with a measurement."}, "notes": ["By symmetry, the optical modes are 3A1g + B1g + 4Eg, seen in Raman spectra alone; and 3A2u + 3Eu, seen in infrared spectra alone.", "Only a few kinds of bond are examined in naming a mode's motion, so it may also stretch others.", "The lines are at their harmonic, transverse frequencies. Stability away from Γ wasn't calculated. Intensities are areas, averaged over directions and for a mole of the formula as it's written. A relative one has the largest as 100, and is null where symmetry forbids the line. Brackets give the direction of the field that is absorbed. Only the main shares of the kinetic energy are given."], "structure": {"origin_choice": 2, "cell": {"a": 3.985, "c": 8.04}, "sites": [["Ba", "2c", 0.25, 0.25, 0.3309], ["Ti", "2c", 0.25, 0.25, 0.9207], ["N", "2a", 0.75, 0.25, 0], ["N", "2c", 0.25, 0.25, 0.6953]], "relaxed_in": "r²SCAN", "starting_structure": "a calculated one, made by putting other elements into a structure from the Materials Project or the Crystallography Open Database and relaxing it with the learned potential PET-OMat"}, "values": {"infrared_active_lines": 6, "strongest_line_cm-1": 363, "its_intensity_km_per_mol": 5247, "total_intensity_km_per_mol": 7385, "highest_polar_longitudinal_frequency_cm-1": 820, "lines": [{"frequency_cm-1": 81, "symmetry": "Eg", "relative_intensity": null, "raman_active": true, "kinetic_energy": "Ba 96%"}, {"frequency_cm-1": 117, "symmetry": "A1g", "relative_intensity": null, "raman_active": true, "kinetic_energy": "Ba 100%"}, {"frequency_cm-1": 117, "symmetry": "A2u (∥ c)", "relative_intensity": 5, "raman_active": false, "kinetic_energy": "Ba 35%, N 33%, Ti 32%"}, {"frequency_cm-1": 123, "symmetry": "Eu (⊥ c)", "relative_intensity": 8, "raman_active": false, "kinetic_energy": "Ti 40%, Ba 35%, N 25%"}, {"frequency_cm-1": 232, "symmetry": "Eg", "relative_intensity": null, "raman_active": true, "kinetic_energy": "N 53%, Ti 43%"}, {"frequency_cm-1": 297, "symmetry": "Eu (⊥ c)", "relative_intensity": 0, "raman_active": false, "kinetic_energy": "N 99%"}, {"frequency_cm-1": 297, "symmetry": "A1g", "relative_intensity": null, "raman_active": true, "kinetic_energy": "Ti 78%, N 22%"}, {"frequency_cm-1": 318, "symmetry": "B1g", "relative_intensity": null, "raman_active": true, "kinetic_energy": "N 100%"}, {"frequency_cm-1": 348, "symmetry": "Eg", "relative_intensity": null, "raman_active": true, "kinetic_energy": "Ti 55%, N 45%"}, {"frequency_cm-1": 363, "symmetry": "Eu (⊥ c)", "relative_intensity": 100, "raman_active": false, "kinetic_energy": "N 63%, Ti 37%", "motion": "stretches Ti–N"}, {"frequency_cm-1": 524, "symmetry": "A2u (∥ c)", "relative_intensity": 0, "raman_active": false, "kinetic_energy": "N 80%, Ti 19%"}, {"frequency_cm-1": 587, "symmetry": "Eg", "relative_intensity": null, "raman_active": true, "kinetic_energy": "N 100%", "motion": "stretches Ti–N"}, {"frequency_cm-1": 702, "symmetry": "A2u (∥ c)", "relative_intensity": 28, "raman_active": false, "kinetic_energy": "N 73%, Ti 27%", "motion": "stretches Ti–N"}, {"frequency_cm-1": 798, "symmetry": "A1g", "relative_intensity": null, "raman_active": true, "kinetic_energy": "N 77%, Ti 22%", "motion": "stretches Ti–N"}]}, "ground_state": {"method": "r²SCAN", "program": "dft", "energy_above_hull_meV_per_atom": 0, "magnetic_order": "none"}, "notes_on_the_results": {"notes": ["The Born charges, as means over directions and each element's atoms, are 2.91 for Ba, 4.18 for Ti and −3.55 for N. A line's dipole needn't follow from the mean Born charges, since their principal values run from 2.82 to 4.86 for Ti and from −5.14 to −1.48 for N.", "The remaining notes are on the crystal's structure and ground state.", "At its size, the gap in r²SCAN is typically 20 to 40% too narrow, by our tests, and can be under half the real one."]}, "run_times": {"this_property": ["r²SCAN DFPT Γ-point phonons, permittivity and Born charges with their ground state (8 atoms, 192 k-points, further k-points of its own for the field's response): 35 s on 16 vCPUs (Intel Xeon)."]}}